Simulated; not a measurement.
{"series": "CHCHCHCHCHCH*, on the clean faces of conductors", "what_changes": "the face", "about": "These values are gathered from the members' own records, and the series may have further members that aren't given here. A pair of members is compared in the methods that have both. The methods disagree on it if two put it in opposite orders, each by more than any stated margin, and it's otherwise too close to tell if one is within that margin. Signs are counted likewise. A percentage is null where the mean size is within the margin. Agreement between methods doesn't show that they're right.", "quantities": [{"quantity": "the energy of 6 CH4(g) → CHCHCHCHCHCH* + 9 H2(g), in eV", "methods_and_checks": ["Plane-wave PAW DFT. rev-vdW-DF2 made the structures and vibrations, from starts that learned potentials proposed, and r²SCAN+rVV10, optB88-vdW and RPBE are single points on those structures. optB88-vdW is close kin to rev-vdW-DF2, so their agreement shows little, and RPBE has no dispersion, so it binds large fragments too weakly. A star marks what is adsorbed. Each fragment is alone in its cell on a clean face, where a film that grows is crowded and rough. Energies are electronic, with no zero-point energy unless they say so. Against 9 binding energies of H, O and small molecules on Ru, Rh and Ir, derived from measurements, the mean absolute error was 0.33 eV (29% of the mean size) in rev-vdW-DF2, 0.49 (43%) in r²SCAN+rVV10, 0.33 (29%) in optB88-vdW and 0.29 (25%) in RPBE. In rev-vdW-DF2, all of them were too strong. RPBE's error is mostly that of NH₃ and two alkanes, which it binds too weakly or not at all. In rev-vdW-DF2, 7 differences between them of over 0.2 eV (0.61 on average) were 25% off, and 100% had the right sign. So rev-vdW-DF2 missed our pass mark (0.2 eV and 25%, with differences under 50% off and 85% right in sign). Trends between faces are barely tested. No measured case had a halogen, a precursor or a large ligand, or was on Mo or a compound."], "members": [{"member": "Co(0001)", "rev-vdW-DF2": 5.29, "r²SCAN+rVV10": 6.34, "optB88-vdW": 5.49, "RPBE": 7.94}, {"member": "Cu(111)", "rev-vdW-DF2": 7.75, "r²SCAN+rVV10": 8.02, "optB88-vdW": 7.8, "RPBE": 10.0}, {"member": "Ir(100)", "rev-vdW-DF2": 3.52, "r²SCAN+rVV10": 3.88, "optB88-vdW": 3.69, "RPBE": 5.89}, {"member": "Mo(110)", "rev-vdW-DF2": 3.66, "r²SCAN+rVV10": 4.14, "optB88-vdW": 3.86, "RPBE": 5.98}, {"member": "Ni(111)", "rev-vdW-DF2": 5.45, "r²SCAN+rVV10": 6.11, "optB88-vdW": 5.63, "RPBE": 7.98}, {"member": "Pt(111)", "rev-vdW-DF2": 5.3, "r²SCAN+rVV10": 5.59, "optB88-vdW": 5.51, "RPBE": 7.79}, {"member": "Rh(100)", "rev-vdW-DF2": 4.24, "r²SCAN+rVV10": 4.64, "optB88-vdW": 4.34, "RPBE": 6.64}, {"member": "Rh(111)", "rev-vdW-DF2": 4.81, "r²SCAN+rVV10": 5.27, "optB88-vdW": 4.96, "RPBE": 7.24}, {"member": "W(110)", "rev-vdW-DF2": 3.38, "r²SCAN+rVV10": 3.68, "optB88-vdW": 3.67, "RPBE": 5.68}, {"member": "γ-TiAl(110)", "rev-vdW-DF2": 6.29, "r²SCAN+rVV10": 7.13, "optB88-vdW": 6.29, "RPBE": 8.5}], "agreement": {"margin": 0.05, "all methods but RPBE": {"on_each_member's_sign": {"agree": 10, "disagree": 0}, "on_each_pair's_order": {"agree": 42, "disagree": 1, "too_close_to_tell": 2}}, "all methods": {"on_each_member's_sign": {"agree": 10, "disagree": 0}, "on_each_pair's_order": {"agree": 42, "disagree": 1, "too_close_to_tell": 2}}, "r²SCAN+rVV10 against rev-vdW-DF2": {"on_each_member's_sign": {"agree": 10, "disagree": 0}, "on_each_pair's_order": {"agree": 43, "disagree": 1, "too_close_to_tell": 1}, "mean_difference": 0.511, "mean_absolute_difference_as_percent_of_the_mean_size": 10.3, "mean_absolute_difference_in_changes_between_members_as_percent_of_their_mean_size": 18.4}, "optB88-vdW against rev-vdW-DF2": {"on_each_member's_sign": {"agree": 10, "disagree": 0}, "on_each_pair's_order": {"agree": 43, "disagree": 0, "too_close_to_tell": 2}, "mean_difference": 0.155, "mean_absolute_difference_as_percent_of_the_mean_size": 3.1, "mean_absolute_difference_in_changes_between_members_as_percent_of_their_mean_size": 6.2}, "RPBE against rev-vdW-DF2": {"on_each_member's_sign": {"agree": 10, "disagree": 0}, "on_each_pair's_order": {"agree": 43, "disagree": 0, "too_close_to_tell": 2}, "mean_difference": 2.4, "mean_absolute_difference_as_percent_of_the_mean_size": 48.2, "mean_absolute_difference_in_changes_between_members_as_percent_of_their_mean_size": 10.1}}}]}